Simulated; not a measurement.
{"what": "the Sb 3d, O 1s and Si 2p XPS lines at a defect", "defect": "a dangling bond on Si, backed by two O and one Si", "passivant": "Sb in place of the Si", "place": "1.4 Å into the amorphous SiO₂ from interface 1, Si(110) under SiO₂", "stack": "SiO₂ on Si(110)", "series": ["XPS lines: one dangling bond's passivants (at H123, a dangling bond on Si, backed by two O and one Si) in a stack of SiO₂ on Si(110), by the passivant"], "model": "The clean cell has 231 atoms and is 10.9 × 11.5 Å in the plane. It repeats 19 Å of Si and 12 Å of amorphous SiO₂, with no vacuum. In the plane the Si has r²SCAN's lattice constant (a = 5.444 Å). The film is one small, fully bonded network of about 2.3 g/cm³, which stands in for the glass. The channel's atoms with one, two and three bonds to O number 10, 1 and 0 at interface 1, and 10, 0 and 0 at interface 2. The cell is one of 48 networks that were annealed by switching bonds under a model of springs, with six H atoms on chosen sorts of site. The learned potential PET-MAD relaxed the lowest, and r²SCAN chose among eight for a low energy, a clean gap, a small field in the channel and a usual density. The cell was aged until 47 anneals and pushes with PET-MAD proposed nothing that r²SCAN put 0.01 eV lower. r²SCAN then relaxed its atoms and its period. A real interface has many local structures, and this is only one.", "method": "XPS binding energies by ΔSCF in VASP 6.6.1, with plane waves to 420 eV and PAW potentials, in the screened hybrid HSE06, the meta-GGA r²SCAN and the GGA PBEsol, each self-consistent. A binding energy is the total energy with one core electron taken from one atom, less the ground state's, with the atoms held. The valence electrons relax about the hole. The hole is spherical and has no spin, and the other core electrons are frozen, so there are no multiplets, spin–orbit splittings, satellites or widths. The structures were relaxed beforehand in our DFT code's HSE06. The runs have the one k-point (¼, ¼, ¼). The electron leaves the cell, and the hole's periodic images are removed by this study's own solution of Komsa and Pasquarello's model, with the layers' calculated optical permittivities. That leaves a lone hole at its nearest interface, with the thick layer on each side going on for ever, and with any layer of under 8.5 Å between them as it is. No layer has free carriers. The defect has the lowest form that a search found near its site, from starts that were built by rule or proposed by learned potentials. It's named as it was built, and its bonds show what it became. Only a few of the added and near atoms have a hole. Most near ones were picked for a bond to an added atom or for the largest change of their potential in our DFT code, so they aren't typical. Each charge has the spin that a search for lower electronic states found in our DFT code, and keeps it with the hole. Of the charges that stayed at the defect, those given are up to three that HSE06 has lowest as the Fermi level crosses the gap of Si, with the one at its top, and the neutral one of a bare O vacancy. None under −4 was tried, and those over +4 only for some impurities and added protons. The defect's own images are removed by that model too, with static permittivities, and its cell is lined up with the clean stack at the far atoms. The PAW files are H, O, Sb_d_GW and Si_GW. VASP's warning from BRMIX comes once, as a charged cell's run starts from neutral atoms' densities, and is harmless there. Where mixing didn't settle, a run went on by direct minimisation, and any error from FEXCP is that first try's.", "known_errors": "Against measurements, this study's HSE06 values (r²SCAN's at metals) were off on average by 0.32 eV (28.4%) in 55 shifts of atoms at interfaces or defects (with the right sign in 50 of the 51 of 0.3 eV or more), 0.33 eV (12.1%) in 16 shifts between layers (with the right sign in 16 of the 16 of 0.3 eV or more) and 0.42 eV (42% of a typical shift of 1 eV) in 38 lines counted from another element's or from a metal's Fermi level. Our marks are 25% with nine right signs in ten for each of the first two groups, and 0.5 eV for the third. By those, the first misses. Without GeO₂'s values, whose miss led us to change Ge's PAW file, the first group was 0.29 eV (26.6%) off, and the first misses. 49 more measured values have no calculated one. A measured peak's assignment to a bonding is itself often inferred, and some were measured on another shell, as Ga's and Ge's 3d. Of the shifts in the first two groups, O's 12 were 0.50 eV (32.1%) off; Si's 36 were 0.20 eV (10.8%) off. As a test of the frozen core, HSE06's shifts between gas molecules were set against all-electron ΔSCF in PySCF: Sb 3d was, in one shift, 0.10 eV (3%) too large; O 1s was, on average over 15 shifts, 0.02 eV (1%) off; Si 2p was, on average over 5 shifts, 0.26 eV (12%) too large. In r²SCAN, a cell of twice the area moved six shifts in three clean stacks by up to 0.04 eV (4% of a shift of 1 eV), and a 4 × 4 mesh of k-points by up to 0.01. A shift between two layers includes this model's interface dipole. Its error can only be judged from the band offsets, which have the functional's own error too. In our DFT code's HSE06 its barrier for holes from Si into amorphous SiO₂, as a mean over its interfaces, is 0.91 eV (20%) under the median of 4 laboratories' measurements. Over this study's defects the size checks average 0.02, 0.03 and 0.07 eV at charges 0, ±1 and ±2 (about 9, 3 and 6% of the initial-state changes), though far-reaching forms have none. At ±3 and ±4, where few have one, the correction for the defect's images averages 0.4 eV (25%). No higher charge has one, so those are the least sure. ", "conventions": "A shift is positive where the binding energy is higher, and counts from a layer's mean line in the clean stack: O 1s from that of the amorphous SiO₂ and Si 2p from that of the Si. A mean line is that of the layer's regular inner atoms, with their mean initial state and the mean screening of up to three of them. A shift's initial-state part is that of the core's Kohn–Sham level in the ground state, and its final-state part is the rest, which comes from how the hole is screened. Each binding energy is calculated as a difference from the same line in a gas, and put on an absolute scale by the measured O 1s at 539.9 eV in H₂O (as given in Huang, J. Chem. Theory Comput., 20, 7990, 2024) and Si 2p at 107.3 eV in SiH₄ (as given in Ozaki, arXiv:1607.05544, 2016). A shift uses no measured value. The valence edge of Si is its bulk's, at the layer's middle in the clean stack, in each functional's own bands, and a crystal's includes spin–orbit coupling. Its distance from this cell's last filled level is our DFT code's, with r²SCAN's for PBEsol. A measurement from the Fermi level is higher by that level's height over the edge. An IAO charge is an atom's charge in our DFT code's intrinsic atomic orbitals, in HSE06, without the hole. Atoms keep their numbers in the clean stack. A depth counts from the plane that divides two layers, which an interface's own atoms can lie on either side of. Both interfaces are Si(110) under SiO₂. Added atoms follow the last. A change is an atom's binding energy with the defect, less its own in the clean stack. Places in Å count from the defect's centre, with z across the layers.", "mean_lines_of_the_clean_stack": [{"line": "Si 2p", "layer": "Si", "inner_atoms": 72, "of_which_a_hole_counts_in_the_mean": 1, "shift_eV": "the zero", "Si 2p binding energy from the valence edge of Si, eV": {"HSE06": 99.14, "r²SCAN": 99.28, "PBEsol": 99.59}, "standard_deviation_of_their_initial_state_shifts_in_PBEsol_eV": 0.04, "slope_of_the_layer's_initial_state_shifts_along_z_in_PBEsol_eV_per_nm": 0.02, "part of the line that is screening by the other layers, in the continuum model, eV": 0.02}, {"line": "Si 2p", "layer": "amorphous SiO₂", "inner_atoms": 17, "of_which_a_hole_counts_in_the_mean": 3, "shift_eV": {"HSE06": 3.9, "r²SCAN": 4.02, "PBEsol": 3.65}, "Si 2p binding energy from the valence edge of Si, eV": {"HSE06": 103.04, "r²SCAN": 103.3, "PBEsol": 103.24}, "standard_deviation_of_their_initial_state_shifts_in_PBEsol_eV": 0.13, "slope_of_the_layer's_initial_state_shifts_along_z_in_PBEsol_eV_per_nm": 0.04, "part of the line that is screening by the other layers, in the continuum model, eV": -0.26}, {"line": "O 1s", "layer": "amorphous SiO₂", "inner_atoms": 34, "of_which_a_hole_counts_in_the_mean": 3, "shift_eV": "the zero", "O 1s binding energy from the valence edge of Si, eV": {"HSE06": 532.06, "r²SCAN": 532.38, "PBEsol": 532.55}, "standard_deviation_of_their_initial_state_shifts_in_PBEsol_eV": 0.11, "slope_of_the_layer's_initial_state_shifts_along_z_in_PBEsol_eV_per_nm": 0.04, "part of the line that is screening by the other layers, in the continuum model, eV": -0.22}], "the_same_atoms_in_the_clean_stack": [{"atom": "O228", "place": "1.8 Å into the amorphous SiO₂ from interface 1", "bonds_angstrom": {"Si154": 1.611, "Si122": 1.619}, "bond_angles_degrees": [150], "iao_charge": -0.92, "O 1s shift, eV": {"HSE06": -0.71, "r²SCAN": -0.7, "PBEsol": -0.7}, "parts_of_PBEsol's_shift_eV": {"initial_state": -0.09, "final_state": -0.61}}, {"atom": "Si113", "place": "0.9 Å into the Si from interface 1", "bonds_angstrom": {"Si122": 2.337, "Si117": 2.349, "Si118": 2.366, "Si105": 2.386}, "iao_charge": -0.22, "Si 2p shift, eV": {"HSE06": -0.2, "r²SCAN": -0.2, "PBEsol": -0.2}, "parts_of_PBEsol's_shift_eV": {"initial_state": -0.37, "final_state": 0.17}}], "with_the_defect": [{"charge": "0", "net_spin_moment_mu_B": 0, "Fermi levels at which our DFT code's HSE06 has it lowest of the charges that stayed at the defect, in eV over the valence edge of Si where that layer comes nearest, in a gap of 1.13 eV": [0.0, 1.13], "place": "1.7 Å into the amorphous SiO₂ from interface 1", "new_bonds_angstrom": {"Si113–Sb232": 2.62, "O189–Sb232": 1.95, "O228–Sb232": 1.94}, "atoms_with_a_hole": [{"atom": "Sb232", "which": "added", "place": "1.7 Å into the amorphous SiO₂ from interface 1", "bonds_angstrom": {"O228": 1.935, "O189": 1.949, "Si113": 2.623}, "bond_angles_degrees": [97, 98, 102], "iao_charge": 1.18, "Sb 3d binding energy from the valence edge of Si, less that of gaseous SbH₃ from the vacuum, eV": {"HSE06": -6.44, "r²SCAN": -6.27, "PBEsol": -6.18}}, {"atom": "O228", "which": "bonded to the added Sb", "place": "1.9 Å into the amorphous SiO₂ from interface 1", "bonds_angstrom": {"Si154": 1.596, "Sb232": 1.935}, "bond_angles_degrees": [149], "iao_charge": -0.93, "O 1s shift, eV": {"HSE06": -1.67, "r²SCAN": -1.67, "PBEsol": -1.62}, "parts_of_PBEsol's_shift_eV": {"initial_state": -0.45, "final_state": -1.17}, "change_eV": {"HSE06": -0.96, "r²SCAN": -0.96, "PBEsol": -0.92}, "parts_of_PBEsol's_change_eV": {"initial_state": -0.36, "final_state": -0.56}}, {"atom": "Si113", "which": "bonded to the added Sb", "place": "1.0 Å into the Si from interface 1", "bonds_angstrom": {"Si117": 2.343, "Si118": 2.364, "Si105": 2.382, "Sb232": 2.623}, "iao_charge": -0.22, "Si 2p shift, eV": {"HSE06": -0.21, "r²SCAN": -0.22, "PBEsol": -0.2}, "parts_of_PBEsol's_shift_eV": {"initial_state": -0.25, "final_state": 0.05}, "change_eV": {"HSE06": -0.01, "r²SCAN": -0.02, "PBEsol": -0.01}, "parts_of_PBEsol's_change_eV": {"initial_state": 0.12, "final_state": -0.13}}], "near_atoms_angstrom": {"Sb232": [0.0, 0.0, 0.0], "O228": [1.33, 1.39, 0.25], "O189": [1.17, -1.52, 0.35], "Si113": [-0.07, 0.05, -2.62], "O202": [-1.53, -1.74, 2.23], "O193": [-2.15, 2.17, -1.23], "Si157": [2.06, -2.64, -0.37], "Si154": [1.95, 2.78, -0.22], "O205": [-2.09, -2.38, -1.46], "Si118": [-1.31, 2.06, -2.66], "Si117": [-1.22, -1.99, -2.82], "O163": [-2.3, 0.95, 2.88], "Si130": [-2.62, -0.64, 2.71], "O226": [3.2, -1.95, -1.28], "O197": [1.0, 3.68, -1.19], "O186": [1.17, -3.61, -1.32], "O175": [-3.73, -0.7, 1.52]}, "PBEsol's initial-state changes of the near atoms' lines, with no hole, eV": {"O228 1s": -0.36, "O189 1s": -0.33, "Si113 2p": 0.12, "O202 1s": 0.13, "O193 1s": 0.14, "Si157 2p": -0.25, "Si154 2p": -0.25, "O205 1s": 0.1, "Si118 2p": 0.01, "Si117 2p": 0.0, "O163 1s": 0.06, "Si130 2p": 0.07, "O226 1s": -0.06, "O197 1s": -0.06, "O186 1s": -0.09, "O175 1s": 0.07}}], "agreement_of_the_functionals_on_the_changes": {"margin": 0.1, "all methods": {"on_each_atom's_sign": {"agree": 1, "disagree": 0, "too_close_to_tell": 1}, "on_each_pair's_order": {"agree": 1, "disagree": 0}}, "r²SCAN against HSE06": {"on_each_atom's_sign": {"agree": 1, "disagree": 0, "too_close_to_tell": 1}, "on_each_pair's_order": {"agree": 1, "disagree": 0}, "mean_difference": -0.005, "mean_absolute_difference_as_percent_of_the_mean_size": 1.0, "mean_absolute_difference_in_changes_between_atoms_as_percent_of_their_mean_size": 1.1}, "PBEsol against HSE06": {"on_each_atom's_sign": {"agree": 1, "disagree": 0, "too_close_to_tell": 1}, "on_each_pair's_order": {"agree": 1, "disagree": 0}, "mean_difference": 0.02, "mean_absolute_difference_as_percent_of_the_mean_size": 4.1, "mean_absolute_difference_in_changes_between_atoms_as_percent_of_their_mean_size": 4.2}}, "median minutes for one hole on 32 CPUs, with each functional starting from the last one's orbitals": {"PBEsol": 2.7, "r²SCAN": 4.1, "HSE06": 12.5}, "run_times": ["single points of the ground state in VASP, in PBEsol, then r²SCAN, then HSE06, 2 runs (230 to 231 atoms): 1,434 to 3,107 s each on 32 vCPUs (AMD EPYC).", "single points with a core hole in VASP, in PBEsol, then r²SCAN, then HSE06, 12 runs (230 to 231 atoms): 803 to 1,895 s each on 32 vCPUs (AMD EPYC, Intel Xeon)."]}